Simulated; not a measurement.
{"series": "Hf0.5Zr0.5O2 with n Si on cation sites and 1 uncompensated anion vacancy, in a cell of 32 formula units, stress-free", "what_changes": "the number n", "about": "These values are gathered from the members' own records, and the series may have further members that aren't given here. A pair of members is compared in the methods that have both. The methods disagree on it if two put it in opposite orders, each by more than any stated margin, and it's otherwise too close to tell if one is within that margin. Signs are counted likewise. A percentage is null where the mean size is within the margin. Agreement between methods doesn't show that they're right.", "quantities": [{"quantity": "the monoclinic (P2₁/c) phase's energy over the polar phase's, in meV per formula unit", "methods_and_checks": ["DFT, from structures that the learned potential PET-MAD proposed. Each semilocal functional has its own relaxations, and any other method is a single point on those of r²SCAN+rVV10. The nearest checks against measurements follow, for r²SCAN+rVV10. The tetragonal phase's energy over the monoclinic's at 0 K, against the heats of that change in hot HfO2 and ZrO2: 28% too high on 2 values (mark 30%); the change is 98% off. This missed our marks. Whether the dopants with which one lab found a high remanent polarisation (Y, La, Sr, Ba, Nd, Sm and Er) favour polar over monoclinic HfO2, at 6.25%, more than those with a low one (Al, Ga, In, Mg, Co and Ni): 42 of 42 pairs go the right way. This met our marks. The order within either group wasn't tested. Which way HfO2's phases move with more Y, Sr, Ba, Mg or Ce, against experiment: 5 of 6 go the right way. This met our marks. The wrong one is Mg's."], "members": [{"member": "n = 0 (Hf16Zr16O63)", "r²SCAN+rVV10": -32.8, "r²SCAN": -49.5, "PBEsol": -50.1, "LDA": -37.8, "HSE06": -59.3}, {"member": "n = 1 (Zr16Hf15SiO63)", "r²SCAN+rVV10": -24.9, "r²SCAN": -39.7, "PBEsol": -39.5, "LDA": -30.3, "HSE06": -49.4}, {"member": "n = 2 (Hf15Zr15Si2O63)", "r²SCAN+rVV10": -35.5, "r²SCAN": -49.3, "PBEsol": -51.2, "LDA": -42.0, "HSE06": -61.0}], "agreement": {"margin": 2.0, "all methods": {"on_each_member's_sign": {"agree": 3, "disagree": 0}, "on_each_pair's_order": {"agree": 2, "disagree": 0, "too_close_to_tell": 1}}, "r²SCAN against r²SCAN+rVV10": {"on_each_member's_sign": {"agree": 3, "disagree": 0}, "on_each_pair's_order": {"agree": 2, "disagree": 0, "too_close_to_tell": 1}, "mean_difference": -15.1, "mean_absolute_difference_as_percent_of_the_mean_size": 48.6, "mean_absolute_difference_in_changes_between_members_as_percent_of_their_mean_size": 27.4}, "PBEsol against r²SCAN+rVV10": {"on_each_member's_sign": {"agree": 3, "disagree": 0}, "on_each_pair's_order": {"agree": 2, "disagree": 0, "too_close_to_tell": 1}, "mean_difference": -15.9, "mean_absolute_difference_as_percent_of_the_mean_size": 51.1, "mean_absolute_difference_in_changes_between_members_as_percent_of_their_mean_size": 25.5}, "LDA against r²SCAN+rVV10": {"on_each_member's_sign": {"agree": 3, "disagree": 0}, "on_each_pair's_order": {"agree": 3, "disagree": 0}, "mean_difference": -5.63, "mean_absolute_difference_as_percent_of_the_mean_size": 18.1, "mean_absolute_difference_in_changes_between_members_as_percent_of_their_mean_size": 14.2}, "HSE06 against r²SCAN+rVV10": {"on_each_member's_sign": {"agree": 3, "disagree": 0}, "on_each_pair's_order": {"agree": 2, "disagree": 0, "too_close_to_tell": 1}, "mean_difference": -25.5, "mean_absolute_difference_as_percent_of_the_mean_size": 82.1, "mean_absolute_difference_in_changes_between_members_as_percent_of_their_mean_size": 18.9}}}, {"quantity": "the tetragonal (P4₂/nmc) phase's energy over the polar phase's, in meV per formula unit", "methods_and_checks": ["DFT, from structures that the learned potential PET-MAD proposed. Each semilocal functional has its own relaxations, and any other method is a single point on those of r²SCAN+rVV10. The nearest checks against measurements follow, for r²SCAN+rVV10. The tetragonal phase's energy over the monoclinic's at 0 K, against the heats of that change in hot HfO2 and ZrO2: 28% too high on 2 values (mark 30%); the change is 98% off. This missed our marks. Whether the dopants with which one lab found a high remanent polarisation (Y, La, Sr, Ba, Nd, Sm and Er) favour polar over monoclinic HfO2, at 6.25%, more than those with a low one (Al, Ga, In, Mg, Co and Ni): 42 of 42 pairs go the right way. This met our marks. The order within either group wasn't tested. Which way HfO2's phases move with more Y, Sr, Ba, Mg or Ce, against experiment: 5 of 6 go the right way. This met our marks. The wrong one is Mg's."], "members": [{"member": "n = 0 (Hf16Zr16O63)", "r²SCAN+rVV10": 51.3, "r²SCAN": 53.8, "PBEsol": 48.8, "LDA": 37.4, "HSE06": 51.2}, {"member": "n = 1 (Zr16Hf15SiO63)", "r²SCAN+rVV10": 9.1, "r²SCAN": 13.5, "PBEsol": 15.2, "LDA": 0.7, "HSE06": 13.0}, {"member": "n = 2 (Hf15Zr15Si2O63)", "note": "Its own record lists a doubt. The cell that is listed as tetragonal is so only on average. It has distorted with the cell's own period, and only 69% of the Hf and Zr that could have eight bonds keep them. An undistorted tetragonal phase would lie higher.", "r²SCAN+rVV10": -17.4, "r²SCAN": -12.7, "PBEsol": -8.8, "LDA": -20.3, "HSE06": -12.5}], "agreement": {"margin": 2.0, "all methods": {"on_each_member's_sign": {"agree": 2, "disagree": 0, "too_close_to_tell": 1}, "on_each_pair's_order": {"agree": 3, "disagree": 0}}, "r²SCAN against r²SCAN+rVV10": {"on_each_member's_sign": {"agree": 3, "disagree": 0}, "on_each_pair's_order": {"agree": 3, "disagree": 0}, "mean_difference": 3.87, "mean_absolute_difference_as_percent_of_the_mean_size": 14.9, "mean_absolute_difference_in_changes_between_members_as_percent_of_their_mean_size": 3.2}, "PBEsol against r²SCAN+rVV10": {"on_each_member's_sign": {"agree": 3, "disagree": 0}, "on_each_pair's_order": {"agree": 3, "disagree": 0}, "mean_difference": 4.07, "mean_absolute_difference_as_percent_of_the_mean_size": 22.1, "mean_absolute_difference_in_changes_between_members_as_percent_of_their_mean_size": 16.2}, "LDA against r²SCAN+rVV10": {"on_each_member's_sign": {"agree": 2, "disagree": 0, "too_close_to_tell": 1}, "on_each_pair's_order": {"agree": 3, "disagree": 0}, "mean_difference": -8.4, "mean_absolute_difference_as_percent_of_the_mean_size": 32.4, "mean_absolute_difference_in_changes_between_members_as_percent_of_their_mean_size": 16.0}, "HSE06 against r²SCAN+rVV10": {"on_each_member's_sign": {"agree": 3, "disagree": 0}, "on_each_pair's_order": {"agree": 3, "disagree": 0}, "mean_difference": 2.9, "mean_absolute_difference_as_percent_of_the_mean_size": 11.4, "mean_absolute_difference_in_changes_between_members_as_percent_of_their_mean_size": 7.3}}}, {"quantity": "the polar phase's gap, in eV", "methods_and_checks": ["DFT, from structures that the learned potential PET-MAD proposed. Each semilocal functional has its own relaxations, and any other method is a single point on those of r²SCAN+rVV10. The gap counts a defect's level. The nearest checks against measurements follow. The HSE06 gap, against a film of Hf0.5Zr0.5O2: 6% too high on 1 value (mark 10%). This met our marks."], "members": [{"member": "n = 0 (Hf16Zr16O63)", "r²SCAN+rVV10": 1.78, "r²SCAN": 1.76, "PBEsol": 1.44, "LDA": 1.41, "HSE06": 2.42}, {"member": "n = 1 (Zr16Hf15SiO63)", "r²SCAN+rVV10": 2.27, "r²SCAN": 2.26, "PBEsol": 1.9, "LDA": 1.83, "HSE06": 2.96}, {"member": "n = 2 (Hf15Zr15Si2O63)", "r²SCAN+rVV10": 2.88, "r²SCAN": 2.9, "PBEsol": 2.53, "LDA": 2.45, "HSE06": 3.69}], "agreement": {"margin": 0.03, "all methods": {"on_each_member's_sign": {"agree": 3, "disagree": 0}, "on_each_pair's_order": {"agree": 3, "disagree": 0}}, "r²SCAN against r²SCAN+rVV10": {"on_each_member's_sign": {"agree": 3, "disagree": 0}, "on_each_pair's_order": {"agree": 3, "disagree": 0}, "mean_difference": -0.00333, "mean_absolute_difference_as_percent_of_the_mean_size": 0.7, "mean_absolute_difference_in_changes_between_members_as_percent_of_their_mean_size": 3.6}, "PBEsol against r²SCAN+rVV10": {"on_each_member's_sign": {"agree": 3, "disagree": 0}, "on_each_pair's_order": {"agree": 3, "disagree": 0}, "mean_difference": -0.353, "mean_absolute_difference_as_percent_of_the_mean_size": 15.3, "mean_absolute_difference_in_changes_between_members_as_percent_of_their_mean_size": 2.7}, "LDA against r²SCAN+rVV10": {"on_each_member's_sign": {"agree": 3, "disagree": 0}, "on_each_pair's_order": {"agree": 3, "disagree": 0}, "mean_difference": -0.413, "mean_absolute_difference_as_percent_of_the_mean_size": 17.9, "mean_absolute_difference_in_changes_between_members_as_percent_of_their_mean_size": 6.4}, "HSE06 against r²SCAN+rVV10": {"on_each_member's_sign": {"agree": 3, "disagree": 0}, "on_each_pair's_order": {"agree": 3, "disagree": 0}, "mean_difference": 0.713, "mean_absolute_difference_as_percent_of_the_mean_size": 30.9, "mean_absolute_difference_in_changes_between_members_as_percent_of_their_mean_size": 15.5}}}, {"quantity": "the barrier to uniform reversal by the tetragonal structure, in meV per formula unit", "methods_and_checks": ["DFT, from structures that the learned potential PET-MAD proposed. Each semilocal functional has its own relaxations, and any other method is a single point on those of r²SCAN+rVV10. A barrier is its top over the starting state, so it leaves out the larger climb from any lower structure on the way. Barriers have no measured values. The nearest checks against measurements follow, for r²SCAN+rVV10. The steepest slope of a uniform reversal's energy against its polarisation, on the route where it's least, against the coercive fields along c of (111) HfO2 films with Ce, Y or Zr: 7.7 times as large on 5 values (mark 50%). This missed our marks. Films switch by nuclei and moving walls."], "members": [{"member": "n = 0 (Hf16Zr16O63)", "r²SCAN+rVV10": 61.1, "r²SCAN": 59.9, "PBEsol": 58.7, "LDA": 56.5, "HSE06": 58.1}, {"member": "n = 1 (Zr16Hf15SiO63)", "r²SCAN+rVV10": 39.0, "r²SCAN": 37.4, "PBEsol": 39.9, "LDA": 39.6, "HSE06": 34.2}, {"member": "n = 2 (Hf15Zr15Si2O63)", "note": "Its own record lists a doubt. In r²SCAN, the top of the route by the tetragonal structure didn't settle, so it has no value there. In r²SCAN the band by the tetragonal structure settled on another way than in r²SCAN+rVV10, so its top isn't counted as this route's barrier.", "r²SCAN+rVV10": 45.0, "PBEsol": 53.1, "LDA": 47.1, "HSE06": 44.9}], "agreement": {"margin": 2.0, "all methods": {"on_each_member's_sign": {"agree": 3, "disagree": 0}, "on_each_pair's_order": {"agree": 3, "disagree": 0}}, "PBEsol against r²SCAN+rVV10": {"on_each_member's_sign": {"agree": 3, "disagree": 0}, "on_each_pair's_order": {"agree": 3, "disagree": 0}, "mean_difference": 2.2, "mean_absolute_difference_as_percent_of_the_mean_size": 7.9, "mean_absolute_difference_in_changes_between_members_as_percent_of_their_mean_size": 47.5}, "LDA against r²SCAN+rVV10": {"on_each_member's_sign": {"agree": 3, "disagree": 0}, "on_each_pair's_order": {"agree": 3, "disagree": 0}, "mean_difference": -0.633, "mean_absolute_difference_as_percent_of_the_mean_size": 5.0, "mean_absolute_difference_in_changes_between_members_as_percent_of_their_mean_size": 30.3}, "HSE06 against r²SCAN+rVV10": {"on_each_member's_sign": {"agree": 3, "disagree": 0}, "on_each_pair's_order": {"agree": 3, "disagree": 0}, "mean_difference": -2.63, "mean_absolute_difference_as_percent_of_the_mean_size": 5.4, "mean_absolute_difference_in_changes_between_members_as_percent_of_their_mean_size": 21.3}, "r²SCAN against r²SCAN+rVV10": {"on_each_member's_sign": {"agree": 2, "disagree": 0}, "on_each_pair's_order": {"agree": 1, "disagree": 0}, "mean_difference": -1.4, "mean_absolute_difference_as_percent_of_the_mean_size": 2.8, "mean_absolute_difference_in_changes_between_members_as_percent_of_their_mean_size": 1.8}}}, {"quantity": "the barrier to uniform reversal across the cation planes, in meV per formula unit", "methods_and_checks": ["DFT, from structures that the learned potential PET-MAD proposed. Each semilocal functional has its own relaxations, and any other method is a single point on those of r²SCAN+rVV10. A barrier is its top over the starting state, so it leaves out the larger climb from any lower structure on the way. Barriers have no measured values. The nearest checks against measurements follow, for r²SCAN+rVV10. The steepest slope of a uniform reversal's energy against its polarisation, on the route where it's least, against the coercive fields along c of (111) HfO2 films with Ce, Y or Zr: 7.7 times as large on 5 values (mark 50%). This missed our marks. Films switch by nuclei and moving walls."], "members": [{"member": "n = 0 (Hf16Zr16O63)", "r²SCAN+rVV10": 138.1, "r²SCAN": 153.1, "PBEsol": 141.1, "LDA": 134.0, "HSE06": 173.0}, {"member": "n = 1 (Zr16Hf15SiO63)", "r²SCAN+rVV10": 154.2, "r²SCAN": 153.4, "PBEsol": 141.8, "LDA": 138.4, "HSE06": 181.8}, {"member": "n = 2 (Hf15Zr15Si2O63)", "r²SCAN+rVV10": 185.0, "r²SCAN": 197.5, "PBEsol": 183.6, "LDA": 182.2, "HSE06": 213.1}], "agreement": {"margin": 2.0, "all methods": {"on_each_member's_sign": {"agree": 3, "disagree": 0}, "on_each_pair's_order": {"agree": 2, "disagree": 0, "too_close_to_tell": 1}}, "r²SCAN against r²SCAN+rVV10": {"on_each_member's_sign": {"agree": 3, "disagree": 0}, "on_each_pair's_order": {"agree": 2, "disagree": 0, "too_close_to_tell": 1}, "mean_difference": 8.9, "mean_absolute_difference_as_percent_of_the_mean_size": 5.9, "mean_absolute_difference_in_changes_between_members_as_percent_of_their_mean_size": 33.7}, "PBEsol against r²SCAN+rVV10": {"on_each_member's_sign": {"agree": 3, "disagree": 0}, "on_each_pair's_order": {"agree": 2, "disagree": 0, "too_close_to_tell": 1}, "mean_difference": -3.6, "mean_absolute_difference_as_percent_of_the_mean_size": 3.5, "mean_absolute_difference_in_changes_between_members_as_percent_of_their_mean_size": 32.8}, "LDA against r²SCAN+rVV10": {"on_each_member's_sign": {"agree": 3, "disagree": 0}, "on_each_pair's_order": {"agree": 3, "disagree": 0}, "mean_difference": -7.57, "mean_absolute_difference_as_percent_of_the_mean_size": 4.8, "mean_absolute_difference_in_changes_between_members_as_percent_of_their_mean_size": 27.7}, "HSE06 against r²SCAN+rVV10": {"on_each_member's_sign": {"agree": 3, "disagree": 0}, "on_each_pair's_order": {"agree": 3, "disagree": 0}, "mean_difference": 30.2, "mean_absolute_difference_as_percent_of_the_mean_size": 19.0, "mean_absolute_difference_in_changes_between_members_as_percent_of_their_mean_size": 15.6}}}, {"quantity": "the polarisation that reverses by the tetragonal structure, in μC/cm²", "methods_and_checks": ["DFT, from structures that the learned potential PET-MAD proposed. Each semilocal functional has its own relaxations, and any other method is a single point on those of r²SCAN+rVV10. The nearest checks against measurements follow, for r²SCAN+rVV10. The polarisation by the tetragonal route, against spontaneous ones inferred from Y-doped HfO2 films: 12% off on 3 values (mark 20%). This met our marks. That polarisation, against √3 times the remanent one of (111) HfO2 films with Ce, Y or Zr: 2.1 times as large on 5 values (mark 20%); the changes are 46% off; 2 of 2 go the right way. This missed our marks. A remanent value counts only the part of a film that is polar and switches."], "members": [{"member": "n = 0 (Hf16Zr16O63)", "r²SCAN+rVV10": 54.8, "r²SCAN": 52.7, "PBEsol": 55.4, "LDA": 57.7}, {"member": "n = 1 (Zr16Hf15SiO63)", "r²SCAN+rVV10": 49.5, "r²SCAN": 47.3, "PBEsol": 50.2, "LDA": 52.5}, {"member": "n = 2 (Hf15Zr15Si2O63)", "r²SCAN+rVV10": 43.2, "r²SCAN": 40.9, "PBEsol": 45.0, "LDA": 47.2}], "agreement": {"margin": 0.3, "all methods": {"on_each_member's_sign": {"agree": 3, "disagree": 0}, "on_each_pair's_order": {"agree": 3, "disagree": 0}}, "r²SCAN against r²SCAN+rVV10": {"on_each_member's_sign": {"agree": 3, "disagree": 0}, "on_each_pair's_order": {"agree": 3, "disagree": 0}, "mean_difference": -2.2, "mean_absolute_difference_as_percent_of_the_mean_size": 4.5, "mean_absolute_difference_in_changes_between_members_as_percent_of_their_mean_size": 1.7}, "PBEsol against r²SCAN+rVV10": {"on_each_member's_sign": {"agree": 3, "disagree": 0}, "on_each_pair's_order": {"agree": 3, "disagree": 0}, "mean_difference": 1.03, "mean_absolute_difference_as_percent_of_the_mean_size": 2.1, "mean_absolute_difference_in_changes_between_members_as_percent_of_their_mean_size": 10.3}, "LDA against r²SCAN+rVV10": {"on_each_member's_sign": {"agree": 3, "disagree": 0}, "on_each_pair's_order": {"agree": 3, "disagree": 0}, "mean_difference": 3.3, "mean_absolute_difference_as_percent_of_the_mean_size": 6.7, "mean_absolute_difference_in_changes_between_members_as_percent_of_their_mean_size": 9.5}}}, {"quantity": "the polarisation that reverses across the cation planes, in μC/cm²", "methods_and_checks": ["DFT, from structures that the learned potential PET-MAD proposed. Each semilocal functional has its own relaxations, and any other method is a single point on those of r²SCAN+rVV10. The nearest checks against measurements follow, for r²SCAN+rVV10. The polarisation by the tetragonal route, against spontaneous ones inferred from Y-doped HfO2 films: 12% off on 3 values (mark 20%). This met our marks. That polarisation, against √3 times the remanent one of (111) HfO2 films with Ce, Y or Zr: 2.1 times as large on 5 values (mark 20%); the changes are 46% off; 2 of 2 go the right way. This missed our marks. A remanent value counts only the part of a film that is polar and switches."], "members": [{"member": "n = 0 (Hf16Zr16O63)", "r²SCAN+rVV10": 66.3, "r²SCAN": 67.9, "PBEsol": 66.1, "LDA": 65.7}, {"member": "n = 1 (Zr16Hf15SiO63)", "r²SCAN+rVV10": 69.9, "r²SCAN": 71.2, "PBEsol": 69.2, "LDA": 69.0}, {"member": "n = 2 (Hf15Zr15Si2O63)", "r²SCAN+rVV10": 83.9, "r²SCAN": 85.2, "PBEsol": 82.4, "LDA": 82.9}], "agreement": {"margin": 0.3, "all methods": {"on_each_member's_sign": {"agree": 3, "disagree": 0}, "on_each_pair's_order": {"agree": 3, "disagree": 0}}, "r²SCAN against r²SCAN+rVV10": {"on_each_member's_sign": {"agree": 3, "disagree": 0}, "on_each_pair's_order": {"agree": 3, "disagree": 0}, "mean_difference": 1.4, "mean_absolute_difference_as_percent_of_the_mean_size": 1.9, "mean_absolute_difference_in_changes_between_members_as_percent_of_their_mean_size": 1.7}, "PBEsol against r²SCAN+rVV10": {"on_each_member's_sign": {"agree": 3, "disagree": 0}, "on_each_pair's_order": {"agree": 3, "disagree": 0}, "mean_difference": -0.8, "mean_absolute_difference_as_percent_of_the_mean_size": 1.1, "mean_absolute_difference_in_changes_between_members_as_percent_of_their_mean_size": 7.4}, "LDA against r²SCAN+rVV10": {"on_each_member's_sign": {"agree": 3, "disagree": 0}, "on_each_pair's_order": {"agree": 3, "disagree": 0}, "mean_difference": -0.833, "mean_absolute_difference_as_percent_of_the_mean_size": 1.1, "mean_absolute_difference_in_changes_between_members_as_percent_of_their_mean_size": 2.3}}}]}